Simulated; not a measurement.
{"formula": "DyPtSb", "space_group": "F-43m", "property": "point defect", "of": {"defect": "As on Sb's site"}, "method": {"name": "HSE06 supercell at one k-point, with the atoms held where r²SCAN left them after a search in PBEsol, and corrected for its size", "program": "VASP 6.6.1, with our DFT code for the band gap and the permittivities, and pydefect 0.10.1 for the correction"}, "notes": ["An electron that might trap itself beside it wasn't sought. Only the nearest neighbours are listed, so longer bonds may be left out.", "The remaining notes are on the crystal's structure and ground state.", "Dy is calculated as trivalent, with its 4f electrons held in the core, so their moment and levels are left out. Its PAW file is pslibrary's, regenerated with an added f projector that was set by agreement with VASP.", "The ground state's band edges weren't searched for again with spin–orbit coupling, so its gap with that may be too wide. The ground state's two gaps alone don't show whether spin–orbit coupling has inverted the bands.", "With spin–orbit coupling a gap in r²SCAN is usually too narrow, unless the bands are inverted, so it needn't be nearer the real one than the gap without.", "The ground state's values with spin–orbit coupling are our DFT code's without it, plus the changes that VASP finds in r²SCAN, since our DFT code can't add it with our PAW files that hold 4f electrons in the core."], "caution": "Some of these results are doubtful; see the notes after them.", "values": {"host_band_gap_eV": 0.77, "stable_charges": [0], "transition_levels": []}, "structure": {"cell": {"a": 6.568}, "sites": [["Dy", "4a", 0, 0, 0], ["Pt", "4c", 0.25, 0.25, 0.25], ["Sb", "4b", 0.5, 0.5, 0.5]], "relaxed_in": "r²SCAN", "starting_structure": "a calculated one from the Materials Project"}, "ground_state": {"method": "r²SCAN", "program": "our DFT code", "energy_above_hull_meV_per_atom": 0, "magnetic_order_without_4f_moments": "none"}, "notes_on_the_results": {"notes": ["Charges from +2 to −2 were calculated, in a supercell of 48 atoms whose images lie 11.4 Å apart. There, at one mean-value k-point, away from Γ, VASP relaxed 15 defect structures with PBEsol, and then, with r²SCAN, the best at each charge that the defect held. A relaxation stops, often at its first step in the second functional, once it is predicted to gain under 4 meV more in the first or 8 meV in the second, and that gain is counted. One that runs out of steps may have up to 50 meV left. The size correction (after Kumagai and Oba) uses a static permittivity of 19.4. Across a direct gap of only 0.44 eV that permittivity may be too large, and so the correction too small.", "VASP then ran HSE06 on one of the defect's structures and on the perfect cell, with the atoms held. Those are the states that were stable in r²SCAN or might become so, and the hybrid hasn't tested any other charge. The valence-band top is the perfect cell's highest level, moved by r²SCAN's step from its k-point to the true top, and the gap of 0.8 eV is HSE06's by our DFT code. These values leave out spin–orbit coupling, which narrows the ground state's gap by 0.24 eV. The 4f electrons of Dy are held in the core, so any band edge, level or trapping that they would bring is left out.", "The defect is neutral at every Fermi level, with no level found in the gap. No positive state was found to be stable in the gap. No negative state was found to be stable in the gap.", "Counting from the valence-band top, the study from r²SCAN's energies, in the same gap, has no level in the gap.", "At a charge of 0, it has 4 Pt at 2.84 Å and 6 Dy at 3.24 Å, where Sb had 4 Pt at 2.84 Å and 6 Dy at 3.28 Å.", "The remaining notes are on the crystal's structure and ground state.", "Without spin–orbit coupling, a narrow gap in r²SCAN of a compound of Sb, Te, Hg or Tl can be too wide as well as too narrow."], "on_the_method": {"known_error": "This sort of defect wasn't checked systematically, but donors' levels deeper than 0.1 eV were 0.3 eV from measured ones on average, and anion vacancies' 0.5 eV."}}, "run_times": {"this_property": ["Our DFT code, r²SCAN single point (3 atoms, 5×5×5 k-mesh): 4 s on 4 vCPUs (AMD EPYC).", "Our DFT code, HSE06 single point (3 atoms, 6×6×6 k-mesh): 10 s on 16 vCPUs (AMD EPYC).", "Our DFT code, r²SCAN single point with band energies (3 atoms, 7×7×7 k-mesh, bands at 4 k-points): 5 s on 4 vCPUs (AMD EPYC).", "Our DFT code, r²SCAN DFPT Γ-point phonons, permittivity and Born charges with their ground state (3 atoms, 8×8×8 k-mesh, 10×10×10 non-uniform k-mesh for the field's response in a reduced basis): 2.3 min on 4 vCPUs (AMD EPYC).", "pydefect, finite-size charge corrections, 12 runs: 2 s each on 4 vCPUs (AMD EPYC), summing to 24 s.", "Its runs, timed or not, include those on the perfect crystal, and the semilocal search for the defect's structures."]}}